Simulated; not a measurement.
{"formula": "Bi2Ge3Te6", "space_group": "R3m", "property": "electric field gradients and quadrupole couplings", "method": {"name": "r²SCAN+rVV10", "program": "dft", "known_error": "In our tests on 74 crystals, 83 quadrupole couplings of various elements lay typically 10% from the measured ones, and within 25% four times in five, though small ones can be far off."}, "notes": ["The gradients are for atoms at rest. Vzz is the tensor's principal value of largest size. A coupling is the size of eQVzz/h, for the isotope's tabulated quadrupole moment Q (Stone, IAEA, INDC(NDS)-0833, 2021, and for Bi arXiv:2503.19488). A site's number counts its element's sites in the structure's order. The gradients are calculated with harder PAW data than usual, which can change the gradients at elements other than Bi by about a tenth.", "Spin–orbit coupling is left out, which can move the gradients at and beside Bi and Te. In our tests it moved some heavy elements' by next to nothing, and Bi's in Bi₂Se₃ by over half.", "The remaining notes are on the crystal's structure and ground state.", "A real form can lie above another if it is made at high pressure or temperature. DFT can also misrank two forms, as r²SCAN puts rutile above anatase, and hcp Co above bcc."], "caution": "The crystal's structure or ground state is in some doubt; see the notes after the results.", "structure": {"cell": {"a": 4.242, "c": 64.659}, "sites": [["Bi", "3a", 0, 0, 0], ["Bi", "3a", 0, 0, 0.2679], ["Ge", "3a", 0, 0, 0.4504], ["Ge", "3a", 0, 0, 0.5398], ["Ge", "3a", 0, 0, 0.7281], ["Te", "3a", 0, 0, 0.0831], ["Te", "3a", 0, 0, 0.185], ["Te", "3a", 0, 0, 0.3615], ["Te", "3a", 0, 0, 0.6343], ["Te", "3a", 0, 0, 0.8051], ["Te", "3a", 0, 0, 0.9067]], "relaxed_in": "r²SCAN+rVV10", "starting_structure": "a calculated one from the Materials Project"}, "values": {"sites": {"Bi1": {"Vzz_1e21_V_per_m2": 8.26, "asymmetry": 0.0, "Vzz_axis": "along c", "isotope": "209Bi", "quadrupole_coupling_size_MHz": 84.3, "highest_NQR_line_MHz": 14.1}, "Bi2": {"Vzz_1e21_V_per_m2": 7.71, "asymmetry": 0.0, "Vzz_axis": "along c", "isotope": "209Bi", "quadrupole_coupling_size_MHz": 78.6, "highest_NQR_line_MHz": 13.1}, "Ge1": {"Vzz_1e21_V_per_m2": -2.23, "asymmetry": 0.0, "isotope": "73Ge", "quadrupole_coupling_size_MHz": 10.6, "highest_NQR_line_MHz": 1.76}, "Ge2": {"Vzz_1e21_V_per_m2": -2.04, "asymmetry": 0.0, "isotope": "73Ge", "quadrupole_coupling_size_MHz": 9.65, "highest_NQR_line_MHz": 1.61}, "Ge3": {"Vzz_1e21_V_per_m2": -2.05, "asymmetry": 0.0, "isotope": "73Ge", "quadrupole_coupling_size_MHz": 9.71, "highest_NQR_line_MHz": 1.62}, "Te1": {"Vzz_1e21_V_per_m2": -12.4, "asymmetry": 0.0}, "Te2": {"Vzz_1e21_V_per_m2": -15.3, "asymmetry": 0.0}, "Te3": {"Vzz_1e21_V_per_m2": 4.84, "asymmetry": 0.0}, "Te4": {"Vzz_1e21_V_per_m2": 17.1, "asymmetry": 0.0}, "Te5": {"Vzz_1e21_V_per_m2": -14.7, "asymmetry": 0.0}, "Te6": {"Vzz_1e21_V_per_m2": 3.07, "asymmetry": 0.0}}}, "ground_state": {"method": "r²SCAN+rVV10", "program": "dft", "energy_above_hull_meV_per_atom": 58, "magnetic_order": "none"}, "notes_on_the_results": {"notes": ["By Löwdin's projections, Bi1's p orbital along the axis of Vzz holds 0.87 electrons, and the two across it 0.90 each on average; Bi2's p orbital along the axis of Vzz holds 0.88 electrons, and the two across it 0.91 each on average. These counts move charge from anions to cations, so they compare only between sites with like neighbours, and to about 0.03 electron. So small an imbalance says little about the gradient.", "At Ge1, Ge2, Ge3, Te1, Te2, Te3, Te4, Te5 and Te6, a coarser mesh of k-points may change the gradient by up to a quarter, or by 0.04 × 10²¹ V/m² where it is small.", "The remaining notes are on the crystal's structure and ground state.", "Another structure of this formula, one built by analogy with a form of Ge₃As₂Te₆, in space group R-3m, lies 15 meV per atom below the crystal.", "The ground state's bands, in r²SCAN+rVV10, touch or overlap only slightly, and that functional can close a real gap."]}, "run_times": {"this_property": ["r²SCAN+rVV10 single point with electric field gradients, 2 runs (11 atoms, 800 eV cutoff): 30 s (361 k-points) and 2.1 min (625 k-points) on 16 vCPUs.", "r²SCAN+rVV10 single point (11 atoms, 361 k-points): 25 s on 16 vCPUs (AMD EPYC).", "Together these used 49 vCPU-minutes."]}}